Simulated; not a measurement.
{"formula": "NiSeO3·2H2O", "space_group": "P2_1/c", "property": "orbital make-up of the electronic states", "method": {"name": "r²SCAN+U (U = 2.4 eV on Ni), with Löwdin's projections of the states", "program": "our DFT code", "known_error": "In our tests on eleven compounds of Cr to Ni, VASP's U, which acts on other orbitals than our DFT code's, gave the d states 1 to 9 points more of the valence edge, in one made the lowest empty state another band's, and moved the d states' centre up by up to 0.4 eV and the anion's p down by up to 0.6 in the five where those were compared, while another choice of orbitals often changes a share by 10 to 60% of itself."}, "notes": ["Our DFT code projects the states on free atoms' orbitals, made orthogonal by Löwdin's method, and our own script averages over energy, so counts and shares are approximate.", "A shell's centre is the mean energy of the middle 80% of its filled states, over all its element's atoms, and its marks are the means around their 10% and 90% points. Its count includes its share of the bonds, so a formally empty shell has one too.", "What a shell has below the lowest energy that is counted, as in the 2s bands of N, O and F, is left out, so its count can be short.", "Energies are from the valence-band top, and states are counted down to −12 eV. A shell may have gaps between its marks, so its centre is a mean and needn't be a level. Weight in a distant band can pull a mark far out, and the centre too.", "The U lowers the filled states of the shell that it acts on and raises the empty ones, so these figures depend on its size.", "The shares of the highest filled and the lowest empty state are means over any states that are degenerate with them. Those within 0.3 eV can differ, since a flatter band nearby can outweigh that state.", "The rest of the states lies in shells that aren't named, such as most elements' outer s, or in no orbital, as between the atoms. Most metals' empty p shells aren't projected on, so their neighbours' counts and shares take in part of that weight.", "These states are calculated without spin–orbit coupling, which would split Se 4p.", "The remaining notes are on the crystal's structure and ground state.", "In our tests on oxides of divalent Mn or Ni, the gap in r²SCAN with a U was mostly too narrow, by up to 1.8 eV.", "r²SCAN+U can choose the wrong magnetic order, or give one to a crystal that really has none."], "caution": "The crystal's structure or ground state is in some doubt; see the notes after the results.", "values": {"filled_shells": {"Ni 3d": {"electrons_per_atom": 8.2, "centre_eV": -2.19, "lower_mark_eV": -4.9, "upper_mark_eV": -0.6}, "H 1s": {"electrons_per_atom": 0.4, "centre_eV": -7.32, "lower_mark_eV": -8.1, "upper_mark_eV": -3.7}, "Se 4p": {"electrons_per_atom": 2.1, "centre_eV": -4.63, "lower_mark_eV": -6.4, "upper_mark_eV": -0.8}, "O 2p": {"electrons_per_atom": 5.0, "centre_eV": -3.37, "lower_mark_eV": -7.4, "upper_mark_eV": -0.6}}, "shares_within_0.3_eV_of_the_valence_band_top_percent": {"O 2p": 67, "Ni 3d": 21, "Se 4p": 5, "H 1s": 1, "the rest": 6}, "shares_within_0.3_eV_of_the_conduction_band_bottom_percent": {"Ni 3d": 79, "O 2p": 9, "Se 4p": 6, "H 1s": 1, "the rest": 6}, "shares_of_the_highest_filled_state_percent": {"O 2p": 68, "Ni 3d": 19, "Se 4p": 6, "H 1s": 1, "the rest": 7}, "shares_of_the_lowest_empty_state_percent": {"Ni 3d": 80, "O 2p": 8, "Se 4p": 6, "H 1s": 1, "the rest": 6}}, "structure": {"cell": {"a": 6.449, "b": 8.712, "c": 9.097, "beta": 125.31}, "sites": [["Ni", "4e", 0.1679, 0.1374, 0.0193], ["H", "4e", 0.0799, 0.1317, 0.6423], ["H", "4e", 0.308, 0.0758, 0.6332], ["H", "4e", 0.3049, -0.0164, 0.2969], ["H", "4e", 0.43, 0.1481, 0.3742], ["Se", "4e", 0.2349, 0.6528, 0.3363], ["O", "4e", 0.0902, 0.6715, 0.7641], ["O", "4e", 0.1402, 0.5935, 0.4692], ["O", "4e", 0.1578, 0.1408, 0.5765], ["O", "4e", 0.4078, 0.0642, 0.292], ["O", "4e", 0.4591, 0.2009, 0.0009]], "relaxed_in": "r²SCAN+U (U = 2.4 eV on Ni)", "starting_structure": "a measured one from the Crystallography Open Database"}, "ground_state": {"method": "r²SCAN+U", "program": "our DFT code", "energy_above_hull_meV_per_atom": 0, "magnetic_order": "antiferromagnetic"}, "notes_on_the_results": {"notes": ["The remaining notes are on the crystal's structure and ground state.", "In rougher runs, whose k-points may differ, another magnetic order has nearly the lowest one's energy, and a gap in r²SCAN+U that is about 0.4 eV narrower."]}, "run_times": {"this_property": ["Our DFT code, r²SCAN+U single point with density of states (88 atoms, 3×3×3 k-mesh, 294-point k-mesh for the density of states, spin-polarised): 7.0 min on 16 vCPUs (AMD EPYC)."]}}